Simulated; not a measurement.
{"formula": "Na2VOF5", "space_group": "P1", "property": "electric field gradients and quadrupole couplings", "method": {"name": "r²SCAN", "program": "dft", "known_error": "In our tests on 74 crystals, 83 quadrupole couplings of various elements lay typically 10% from the measured ones, and within 25% four times in five, though small ones can be far off."}, "notes": ["The gradients are for atoms at rest. Vzz is the tensor's principal value of largest size. A coupling is the size of eQVzz/h, for the isotope's tabulated quadrupole moment Q (Stone, IAEA, INDC(NDS)-0833, 2021). A site's number counts its element's sites in the structure's order.", "The remaining notes are on the crystal's structure and ground state.", "In a chromate or an alkali metal's vanadate, the gap in r²SCAN can be too wide, as four were by 15 to 23% in our tests."], "caution": "Some of these results are doubtful; see the notes after them.", "values": {"sites": {"Na1": {"Vzz_1e21_V_per_m2": 0.52, "asymmetry": 0.64, "Vzz_axis": "at 49° to its shortest bond (to F)", "isotope": "23Na", "quadrupole_coupling_size_MHz": 1.3, "highest_NQR_line_MHz": 0.693}, "Na2": {"Vzz_1e21_V_per_m2": -0.99, "asymmetry": 0.83, "Vzz_axis": "at 17° to its shortest bond (to F)", "isotope": "23Na", "quadrupole_coupling_size_MHz": 2.48, "highest_NQR_line_MHz": 1.38}, "V": {"Vzz_1e21_V_per_m2": -8.93, "asymmetry": 0.15, "isotope": "51V", "quadrupole_coupling_size_MHz": 11.2, "highest_NQR_line_MHz": 2.4}, "O": {"Vzz_1e21_V_per_m2": -3.19, "asymmetry": 0.13, "isotope": "17O", "quadrupole_coupling_size_MHz": 1.98, "highest_NQR_line_MHz": 0.591}, "F1": {"Vzz_1e21_V_per_m2": 8.54, "asymmetry": 0.66}, "F2": {"Vzz_1e21_V_per_m2": 5.2, "asymmetry": 0.28}, "F3": {"Vzz_1e21_V_per_m2": 7.71, "asymmetry": 0.68}, "F4": {"Vzz_1e21_V_per_m2": 7.48, "asymmetry": 0.59}, "F5": {"Vzz_1e21_V_per_m2": 8.38, "asymmetry": 0.7}}}, "structure": {"cell": {"a": 5.455, "b": 5.549, "c": 5.69, "alpha": 104.49, "beta": 109.62, "gamma": 109.36}, "sites": [["Na", "1a", 0, 0, 0], ["Na", "1a", 0.02, 0.607, 0.432], ["V", "1a", 0.5196, 0.8109, 0.2372], ["O", "1a", 0.7391, 0.8513, 0.5312], ["F", "1a", 0.232, 0.4696, 0.161], ["F", "1a", 0.2415, 0.7682, 0.8789], ["F", "1a", 0.317, 0.9721, 0.3623], ["F", "1a", 0.6686, 0.6381, 0.0478], ["F", "1a", 0.7541, 0.1411, 0.2424]], "relaxed_in": "r²SCAN", "starting_structure": "a calculated one from the Alexandria database"}, "ground_state": {"method": "r²SCAN", "program": "dft", "energy_above_hull_meV_per_atom": 23, "magnetic_order": "none"}, "notes_on_the_results": {"notes": ["Where the asymmetry is near 1, Vzz's sign and axis say little."]}, "run_times": {"this_property": ["r²SCAN single point with electric field gradients (9 atoms, 294 k-points): 5 s on 16 vCPUs (AMD EPYC)."]}}